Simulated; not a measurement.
{"formula": "BN", "space_group": "P6_3mc", "property": "point defect", "of": {"defect": "Si on B's site"}, "method": {"name": "HSE06 supercell at one k-point, with the atoms held where r²SCAN left them after a search in PBEsol, and corrected for its size", "program": "VASP 6.6.1, with our DFT code for the band gap and the permittivities, and pydefect 0.10.1 for the correction"}, "notes": ["Charges from +1 to −1 were calculated, in a supercell of 128 atoms whose images lie 9.8 Å apart. There, at one mean-value k-point, away from Γ, VASP relaxed eleven defect structures with PBEsol, and then, with r²SCAN, the best at each charge that the defect held. A relaxation stops, often at its first step in the second functional, once it is predicted to gain under 4 meV more in the first or 8 meV in the second, and that gain is counted. One that runs out of steps may have up to 50 meV left. The size correction (after Kumagai and Oba) uses a static permittivity of 6.7 to 7.2 by axis.", "Only the nearest neighbours are listed, so longer bonds may be left out.", "The remaining notes are on the crystal's structure and ground state.", "The gap in r²SCAN is typically 20 to 30% too narrow, by our tests."], "caution": "Some of these results are doubtful; see the notes after them.", "structure": {"cell": {"a": 2.544, "c": 4.208}, "sites": [["B", "2b", "1/3", "2/3", 0], ["N", "2b", "1/3", "2/3", 0.3746]], "relaxed_in": "r²SCAN", "starting_structure": "a calculated one from the Materials Project"}, "values": {"host_band_gap_eV": 6.53, "stable_charges": null, "transition_levels": [{"charges": "+1/-1", "above_valence_band_eV": null, "below_conduction_band_eV": null}]}, "ground_state": {"method": "r²SCAN", "program": "our DFT code", "energy_above_hull_meV_per_atom": 78, "magnetic_order": "none"}, "notes_on_the_results": {"notes": ["VASP then ran HSE06 on two of the defect's structures and on the perfect cell, with the atoms held. Those are the states that were stable in r²SCAN or might become so, and the hybrid hasn't tested any other charge. The valence-band top is the perfect cell's highest level, moved by r²SCAN's step from its k-point to the true top, and the gap of 6.5 eV is HSE06's by our DFT code.", "As the Fermi level rises through the gap, the defect's charge seems to go from +1 to −1. (+1/−1) isn't settled: at a charge of 0, the search for a trapped electron found only one that has at most a quarter of its orbital on any one atom, and whose depth this method can't give. Such a carrier can still be a small polaron that one atom shares with its neighbours. By r²SCAN or r²SCAN+rVV10, with the self-interaction taken out, most that we examined had over two thirds of their orbital on seven atoms. Whatever that state's energy, the charges +1 and −1 cross 5.56 eV above the valence-band top and 0.97 eV below the conduction-band bottom, so the donor level is at least that deep. The charge of −1 may not be stable at all, since the state at a charge of 0 may lie lower.", "Counting from the valence-band top, the study from r²SCAN's energies, in the same gap, has (+1/−1) unsettled at 5.61 eV. Not all of that study's levels are settled.", "At a charge of +1, it has 4 N at 1.68 Å, where B had 4 N at 1.56 Å. At a charge of −1, it has 4 N at 1.68 to 1.76 Å and 2 B at 2.03 Å, where B had 4 N at 1.56 Å.", "HSE06 often makes so wide a gap too narrow, by a few tenths of an eV or, in the widest, by over 2 eV, so levels may lie further from one edge or both than is given, and one just inside the true gap may be missed.", "The remaining notes are on the crystal's structure and ground state.", "The crystal lies 78 meV per atom above another structure of this formula, a measured one (COD 9008997) in space group P6_3/mmc, whose strongest bonds, judged by their lengths, form layers."], "on_the_method": {"known_error": "Twenty donors' levels were 0.13 eV from measured ones on average, but the eight deeper than 0.1 eV were 0.3 off and the worst 1.2."}}, "run_times": {"this_property": ["Our DFT code, r²SCAN single point (4 atoms, 486 k-points): 4 s on 4 vCPUs (AMD EPYC).", "Our DFT code, HSE06 single point with band energies, 2 runs (4 atoms, 320 k-points, bands at 1 k-point): 5 to 6 s each on 16 vCPUs (AMD EPYC).", "Our DFT code, r²SCAN single point with band energies (4 atoms, 1,008 k-points, bands at 4 k-points): 5 s on 4 vCPUs (AMD EPYC).", "Our DFT code, r²SCAN DFPT Γ-point phonons, permittivity and Born charges with their ground state (4 atoms, 486 k-points, further k-points of its own for the field's response): 9 s on 4 vCPUs (AMD EPYC).", "pydefect, finite-size charge corrections, 16 runs: 2 to 5 s each on 4 vCPUs (AMD EPYC), summing to 40 s.", "Its runs, timed or not, include those on the perfect crystal, and the semilocal search for the defect's structures."]}}